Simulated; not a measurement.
{"material": "amorphous Hf₀.₆Y₀.₄O₁.₈ on Si", "family": "amorphous insulators on silicon, germanium and other cubic channels", "design": {"channel": "Si", "host": "Hf", "guest": "Y", "share": 0.4, "nitrogen": 0}, "what": "one cell of amorphous Hf₀.₆Y₀.₄O₁.₈", "formula": "Hf21Y14O63", "method": "Quenched from the melt with the learned potential PET-MAD, which also gave the vibrations, and relaxed with its cell in r²SCAN (our DFT code). The gap with vibrations is from one snapshot, so its difference from the gap at rest is noisy. A gap is at Γ. It passes over one filled level for every 20 anions, and up to as many empty ones that are spread over fewer than ten atoms. The optical permittivity is from r²SCAN in VASP.", "check_against_measurements": {"summary": "This method failed its check, against internal photoemission from one group on 12 channels and photoemission from seven groups on silicon. Between channels, a change in the insulator's conduction edge over the channel's valence edge was 0.68 eV off (root mean square), where 0.5 was allowed and predicting no change gives 0.70. A change of insulator was 0.69 eV off for electrons, against 0.64, and 0.87 for holes, against 0.92. Without silica, both were about twice as far off as predicting no change. Against internal photoemission, the conduction edges of insulators other than silica lay 0.5 eV too low on silicon, on average, and 0.5 eV too high on germanium. Barriers for holes were 0.7 eV too high on average, and Al₂O₃'s and HfO₂'s on silicon 0.9 to 2.3 eV too high. Nine of the alloy channels weren't compared, SiGe among them. The channel's gap, which the barrier for electrons subtracts, is unchecked, as are the density, the permittivity and the bonds.", "properties": {}}, "caveats": ["By our own rule, a cell is partly crystallised if its cations' strongest Bragg peak is over half a perfect crystal's. Glassy ones have 0.15 to 0.4 of it, and some lie between.", "The hybrid's gaps of these glasses can miss those of real films by about 2 eV either way. Silica's is 9.9 eV against a measured 8.9 (Afanas'ev and Stesmans, 2000)."], "quench_ps": 13.8, "partly_crystallised": false, "density_g_cm3": 7.537, "optical_permittivity_zz": 3.978, "gap_ev": {"r2scan": 4.661, "hse06": 5.675, "dielectric_dependent_pbe0": 6.43, "dielectric_dependent_pbe0_with_vibrations": 6.273}, "cations": {"Hf": {"anions_around": 6.333, "median_bond_angstrom": 2.103}, "Y": {"anions_around": 7.071, "median_bond_angstrom": 2.303}}, "largest_force_left_ev_angstrom": 0.025, "structure_from_learned_potential": {"lattice_angstrom": [[11.003, 0.0, 0.0], [0.0, 11.003, 0.0], [0.0, 0.0, 11.003]], "sites_fractional": [["O", 0.5706, 0.1778, 0.6187], ["Y", 0.1325, 0.219, 0.4457], ["O", 0.1798, 0.8427, 0.9341], ["O", 0.5582, 0.4043, 0.522], ["Hf", 0.3294, 0.7415, 0.8586], ["Y", 0.0699, 0.745, 0.6004], ["O", 0.2017, 0.4337, 0.3933], ["Y", 0.4268, 0.241, 0.8392], ["O", 0.5966, 0.1413, 0.8787], ["O", 0.2563, 0.8071, 0.6956], ["Hf", 0.6647, 0.0347, 0.2685], ["O", 0.7654, 0.5625, 0.9134], ["O", 0.8136, 0.0508, 0.8546], ["O", 0.3316, 0.5053, 0.6284], ["O", 0.48, 0.6274, 0.4655], ["Hf", 0.8938, 0.733, 0.3179], ["Hf", 0.9493, 0.0064, 0.1709], ["Hf", 0.6736, 0.0659, 0.7271], ["O", 0.442, 0.3682, 0.0385], ["Hf", 0.3629, 0.4199, 0.4601], ["O", 0.769, 0.0188, 0.1063], ["O", 0.8102, 0.6755, 0.1747], ["Y", 0.1814, 0.0297, 0.6823], ["Hf", 0.8885, 0.4396, 0.9608], ["O", 0.2177, 0.5943, 0.8697], ["O", 0.122, 0.3234, 0.6283], ["O", 0.9861, 0.6273, 0.9926], ["O", 0.0449, 0.0452, 0.3296], ["O", 0.7986, 0.1664, 0.3433], ["Y", 0.943, 0.2445, 0.7109], ["O", 0.2501, 0.0339, 0.4871], ["O", 0.6375, 0.9004, 0.6757], ["Hf", 0.2919, 0.4757, 0.0122], ["O", 0.4645, 0.6912, 0.7264], ["O", 0.9215, 0.1854, 0.1035], ["O", 0.5346, 0.4234, 0.8113], ["O", 0.3318, 0.0517, 0.2119], ["O", 0.2061, 0.3499, 0.1307], ["O", 0.7986, 0.1314, 0.6139], ["Y", 0.2103, 0.9188, 0.3233], ["Hf", 0.6915, 0.2467, 0.4895], ["Hf", 0.3636, 0.7452, 0.5574], ["Hf", 0.599, 0.5264, 0.3448], ["O", 0.7391, 0.3581, 0.0761], ["O", 0.1125, 0.0342, 0.0794], ["O", 0.4162, 0.6188, 0.9873], ["Y", 0.4961, 0.7687, 0.1197], ["O", 0.6897, 0.6041, 0.6499], ["Hf", 0.8272, 0.722, 0.0057], ["Y", 0.1225, 0.2221, 0.9925], ["O", 0.9067, 0.7965, 0.4994], ["O", 0.6884, 0.0004, 0.4576], ["O", 0.7271, 0.3939, 0.3485], ["O", 0.0239, 0.565, 0.6567], ["O", 0.4521, 0.4141, 0.3032], ["O", 0.8212, 0.2887, 0.874], ["O", 0.0274, 0.9018, 0.7032], ["Y", 0.5917, 0.4973, 0.0059], ["Hf", 0.85, 0.3115, 0.2316], ["O", 0.8453, 0.8024, 0.8328], ["O", 0.0318, 0.1143, 0.5749], ["O", 0.2609, 0.3602, 0.868], ["Hf", 0.4278, 0.09, 0.5198], ["O", 0.3647, 0.1065, 0.6958], ["O", 0.1882, 0.5834, 0.1364], ["O", 0.9831, 0.5776, 0.3653], ["O", 0.9572, 0.4301, 0.1304], ["Hf", 0.2878, 0.9785, 0.0466], ["Y", 0.427, 0.2348, 0.1987], ["O", 0.9517, 0.8661, 0.0354], ["O", 0.5756, 0.8756, 0.2722], ["O", 0.7321, 0.6492, 0.4047], ["O", 0.0317, 0.3865, 0.858], ["O", 0.8356, 0.9149, 0.2957], ["Y", 0.854, 0.5368, 0.5377], ["O", 0.0616, 0.108, 0.8319], ["Hf", 0.5293, 0.5178, 0.6646], ["O", 0.0493, 0.8066, 0.2367], ["Y", 0.6346, 0.8201, 0.4675], ["O", 0.4167, 0.874, 0.9544], ["O", 0.2153, 0.7572, 0.4587], ["O", 0.5407, 0.1573, 0.3733], ["O", 0.0032, 0.3192, 0.3284], ["O", 0.4461, 0.8929, 0.5066], ["Hf", 0.0936, 0.4686, 0.2537], ["Hf", 0.7346, 0.171, 0.0002], ["Y", 0.663, 0.7465, 0.7872], ["Hf", 0.1589, 0.4592, 0.7375], ["O", 0.5698, 0.5929, 0.1852], ["Hf", 0.9601, 0.9443, 0.8631], ["O", 0.5999, 0.1628, 0.1388], ["O", 0.8178, 0.3542, 0.5777], ["O", 0.2816, 0.8181, 0.1562], ["O", 0.642, 0.7472, 0.9849], ["Hf", 0.1121, 0.7398, 0.0744], ["O", 0.3376, 0.2462, 0.4696], ["Y", 0.8942, 0.0067, 0.4756], ["O", 0.3125, 0.1411, 0.971]]}, "structure_after_r2scan": {"lattice_angstrom": [[11.135, 0.114, 0.075], [0.114, 10.898, -0.23], [0.075, -0.23, 10.901]], "sites_fractional": [["O", 0.5672, 0.1736, 0.6217], ["Y", 0.1325, 0.2166, 0.4469], ["O", 0.1766, 0.8498, 0.925], ["O", 0.5564, 0.3959, 0.523], ["Hf", 0.3277, 0.7381, 0.8555], ["Y", 0.0727, 0.7349, 0.5787], ["O", 0.2044, 0.448, 0.4008], ["Y", 0.4249, 0.2419, 0.8412], ["O", 0.5975, 0.1451, 0.8807], ["O", 0.2525, 0.7975, 0.6918], ["Hf", 0.6668, 0.0354, 0.2665], ["O", 0.7574, 0.5673, 0.9203], ["O", 0.8131, 0.0482, 0.8528], ["O", 0.3321, 0.498, 0.6382], ["O", 0.4782, 0.6196, 0.4684], ["Hf", 0.8937, 0.7314, 0.3134], ["Hf", 0.9496, 0.0051, 0.1713], ["Hf", 0.6748, 0.0662, 0.7266], ["O", 0.4424, 0.3617, 0.038], ["Hf", 0.3641, 0.422, 0.4597], ["O", 0.7714, 0.0135, 0.103], ["O", 0.8135, 0.6616, 0.1713], ["Y", 0.1788, 0.0299, 0.6818], ["Hf", 0.8862, 0.4465, 0.9681], ["O", 0.2091, 0.603, 0.8914], ["O", 0.1258, 0.3204, 0.6324], ["O", 0.9786, 0.6241, 0.9883], ["O", 0.0429, 0.0425, 0.3325], ["O", 0.8003, 0.1679, 0.3403], ["Y", 0.9414, 0.2477, 0.7153], ["O", 0.2501, 0.0327, 0.4829], ["O", 0.6446, 0.8964, 0.6744], ["Hf", 0.2949, 0.4764, 0.0198], ["O", 0.4647, 0.6939, 0.7238], ["O", 0.919, 0.1809, 0.1043], ["O", 0.5346, 0.4201, 0.8123], ["O", 0.3374, 0.0449, 0.2074], ["O", 0.2163, 0.3464, 0.141], ["O", 0.7989, 0.1335, 0.619], ["Y", 0.2079, 0.9152, 0.314], ["Hf", 0.6907, 0.2432, 0.4942], ["Hf", 0.3676, 0.7514, 0.5536], ["Hf", 0.6001, 0.5286, 0.3429], ["O", 0.7424, 0.3634, 0.0881], ["O", 0.1142, 0.039, 0.0895], ["O", 0.4202, 0.6148, 0.9834], ["Y", 0.4925, 0.7731, 0.1192], ["O", 0.6871, 0.5971, 0.6522], ["Hf", 0.8216, 0.7313, 0.0094], ["Y", 0.1157, 0.2253, 0.9995], ["O", 0.9056, 0.8004, 0.4959], ["O", 0.6926, 0.01, 0.4586], ["O", 0.7357, 0.4026, 0.3589], ["O", 0.0269, 0.5649, 0.6545], ["O", 0.457, 0.415, 0.302], ["O", 0.8202, 0.2911, 0.8806], ["O", 0.028, 0.8969, 0.6915], ["Y", 0.5913, 0.4874, 0.0074], ["Hf", 0.8552, 0.3138, 0.2371], ["O", 0.8437, 0.797, 0.8307], ["O", 0.0323, 0.1147, 0.5774], ["O", 0.2574, 0.3653, 0.8737], ["Hf", 0.4239, 0.0951, 0.5157], ["O", 0.355, 0.1184, 0.6893], ["O", 0.1828, 0.5825, 0.1405], ["O", 0.9875, 0.5836, 0.3723], ["O", 0.97, 0.4194, 0.1287], ["Hf", 0.2835, 0.9797, 0.0402], ["Y", 0.4251, 0.2327, 0.2014], ["O", 0.9567, 0.8662, 0.0291], ["O", 0.5768, 0.8785, 0.2735], ["O", 0.7311, 0.6535, 0.4042], ["O", 0.0273, 0.3896, 0.8581], ["O", 0.8352, 0.9128, 0.2927], ["Y", 0.849, 0.5331, 0.5351], ["O", 0.0568, 0.1058, 0.8364], ["Hf", 0.5285, 0.5136, 0.6677], ["O", 0.0468, 0.8014, 0.2285], ["Y", 0.6394, 0.8291, 0.4695], ["O", 0.4148, 0.872, 0.946], ["O", 0.2267, 0.759, 0.4469], ["O", 0.5434, 0.1582, 0.3731], ["O", 0.0063, 0.3232, 0.335], ["O", 0.4508, 0.8989, 0.5115], ["Hf", 0.0995, 0.4681, 0.2586], ["Hf", 0.736, 0.1687, 0.0027], ["Y", 0.6596, 0.7465, 0.7918], ["Hf", 0.1552, 0.4608, 0.7416], ["O", 0.5678, 0.5972, 0.1855], ["Hf", 0.9592, 0.9382, 0.8543], ["O", 0.602, 0.1631, 0.1392], ["O", 0.8174, 0.3527, 0.5822], ["O", 0.278, 0.8127, 0.1419], ["O", 0.6437, 0.7699, 0.9919], ["Hf", 0.1113, 0.7328, 0.0577], ["O", 0.3347, 0.2457, 0.449], ["Y", 0.8972, 0.0062, 0.4777], ["O", 0.3041, 0.1395, 0.964]]}, "run_times": ["r²SCAN and HSE06 on the channel's crystal in our DFT code (8 atoms): 26 s on 16 vCPUs (Intel Xeon).", "melt, quench and vibrations of the glass with PET-MAD, 6 runs (98 atoms): 840 to 2,574 s each on 4 vCPUs (AMD EPYC, Intel Xeon).", "r²SCAN relaxation of the glass in our DFT code, 6 runs (98 atoms): 110 to 1,325 s each on 16 vCPUs (AMD EPYC, Intel Xeon).", "levels of the glass in our DFT code, once with HSE06 and twice with dielectric-dependent PBE0, 6 runs (98 atoms): 412 to 1,794 s each on 16 vCPUs (AMD EPYC, Intel Xeon).", "melt and quench of the insulator on the channel with PET-MAD, 10 runs (216 atoms): 438 to 1,717 s each on 16 vCPUs (AMD EPYC, Intel Xeon).", "r²SCAN relaxation of the stack in our DFT code, 10 runs (216 atoms): 121 to 607 s each on 16 vCPUs (AMD EPYC, Intel Xeon)."]}